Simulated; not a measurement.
{"formula": "Rb3Mg2Cl7", "space_group": "I4/mmm", "property": "refractive index and optical absorption", "method": {"name": "r²SCAN+rVV10 by independent particles, moved to HSE06's gap, without excitons, local fields, phonons or spin–orbit coupling", "program": "dft", "known_error": "In our tests on 54 crystals with direct gaps over 1.2 eV, it missed the refractive index measured below the gap by 3% on average, while Abbe numbers were about a quarter too high, and absorption near the edge was often only half the measured."}, "notes": ["The onsets rest on HSE06's gap, which is too narrow in such halides, and leave out excitons, which lower a real edge and so take back part of that error. In our tests on five, that gap lay from 1.5 eV under the measured edge of absorption to 0.3 above it.", "The remaining notes are on the crystal's structure and ground state.", "The gap of a halide in r²SCAN+rVV10 is typically 25 to 35% too narrow, by our tests."], "values": {"refractive_index_at_long_wavelengths": 1.65, "electronic_permittivity": 2.72, "refractive_index_at_589_nm": 1.67, "birefringence_at_long_wavelengths": 0.001, "birefringence_at_589_nm": 0.001, "abbe_number": 52, "onset_of_direct_absorption_at_1_per_μm_eV": 6.49, "onset_above_band_gap_eV": 0.33, "onset_of_direct_absorption_at_10_per_μm_eV": 7.25, "direct_absorption_at_589_nm_per_μm": 0, "efficiency_of_an_ideal_solar_cell_0.5_μm_thick_by_direct_absorption_percent": 0.0}, "structure": {"cell": {"a": 4.964, "c": 25.958}, "sites": [["Rb", "2a", 0, 0, 0], ["Rb", "4e", 0, 0, 0.1826], ["Mg", "4e", 0, 0, 0.4026], ["Cl", "2b", 0, 0, 0.5], ["Cl", "4e", 0, 0, 0.3074], ["Cl", "8g", 0, 0.5, 0.0945]], "relaxed_in": "r²SCAN+rVV10", "starting_structure": "a calculated one, made by putting other elements into a structure from the Materials Project or the Crystallography Open Database and relaxing it with the learned potential PET-OMat"}, "ground_state": {"method": "r²SCAN+rVV10", "program": "dft", "energy_above_hull_meV_per_atom": 0, "magnetic_order": "none"}, "notes_on_the_results": {"notes": ["Every transition is moved up by 0.63 eV, which makes the least direct gap 6.47 eV, as in HSE06. The band gap in HSE06 is 6.16 eV, and without phonons nothing is absorbed between the two.", "The transition across r²SCAN+rVV10's least direct gap, at Γ, is allowed: its Kane energy 2|p|²/m is 7.70 eV, as a mean over polarisations (7.3 across c and 8.4 along c). That is summed over the 3 transitions within about 0.03 eV of the lowest.", "The polarisations' onsets lie close together: their spread, from where one reaches 1 per μm to where all do, is 0.02 eV.", "Up to 13 eV, the mean ε₂, smoothed by 0.1 eV, has a peak of 5.2 at 9.9 eV."]}, "run_times": {"this_property": ["HSE06 single point with band energies (12 atoms, 25 k-points, bands at 5 k-points): 9 s on 16 vCPUs (AMD EPYC).", "r²SCAN+rVV10 single point with independent-particle optics (12 atoms, 64 k-points, 111 bands, k·p interpolation between the k-points): 38 s on 4 vCPUs (Intel Xeon).", "r²SCAN+rVV10 single point with independent-particle optics (12 atoms, 64 k-points, 1 k-point for the optics, 37 empty bands): 23 s on 4 vCPUs (AMD EPYC).", "Together these used 6.5 vCPU-minutes."]}}